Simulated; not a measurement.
{"formula": "Eu3NbO6", "space_group": "P2_1/c", "property": "vacancy", "of": {"defect": "O vacancy", "charge": 0}, "method": {"name": "r²SCAN supercell, relaxed in a fixed cell", "program": "dft", "known_error": "In 25 pure metals the vacancy's energy was 0.3 eV from the measured one on average and up to 1.1 eV off, and O's in twelve oxides 0.8 eV and up to 1.9; no alloy or metallic compound was checked, and of magnetic compounds only two oxides, whose O vacancies were 0.3 and 0.9 eV too high."}, "notes": ["Only the neutral defect was calculated, though in a crystal with a gap a charged one may cost less.", "An element's sites are numbered in the order in which the structure lists them.", "The remaining notes are on the crystal's structure and ground state.", "r²SCAN can make the volume of a compound of divalent Eu 5% too small.", "r²SCAN puts europium's filled 4f states too high, so the real gap may be much wider than r²SCAN's.", "r²SCAN can choose the wrong magnetic order, or give one to a crystal that really has none."], "caution": "The crystal's structure or ground state is in some doubt; see the notes after the results.", "values": {"formation_energy_with_its_atom_put_in_its_element_eV": null, "element_as": null, "change_of_net_moment_muB": null}, "structure": {"cell": {"a": 5.75, "b": 6.009, "c": 10.078, "beta": 124.76}, "sites": [["Eu", "2a", 0, 0, 0], ["Eu", "4e", 0.2633, 0.0567, 0.7456], ["Nb", "2d", 0.5, 0, 0.5], ["O", "4e", 0.1573, 0.0508, 0.274], ["O", "4e", 0.2732, 0.6786, 0.0546], ["O", "4e", 0.3983, 0.2233, 0.07]], "relaxed_in": "r²SCAN", "starting_structure": "a calculated one from the Materials Project"}, "ground_state": {"method": "r²SCAN", "program": "dft", "energy_above_hull_meV_per_atom": 0, "magnetic_order": "ferromagnetic", "kind_of_order_is_decided_in_this_method": false}, "notes_on_the_results": {"notes": ["Its energy isn't settled. Of the 46 atoms over 5.1 Å away, it moves 13 by more than the 0.5 Å that is allowed. The largest such move is O's 0.80 Å, so the supercell may be too small for it, or the crystal unstable. In a supercell of 80 atoms that repeats every 11.5 Å, the calculation gave 5.39 eV for the vacancy on O2, against O₂ molecules. The vacancy is set against the supercell relaxed without it, which lies 0.08 eV under the undistorted crystal. The cell's net moment changed by +2.00 μB. A lone vacancy's energy in this crystal may be very different, so nothing here counts as a value. A learned potential (PET-OMat) gave DFT its first guess.", "The remaining notes are on the crystal's structure and ground state.", "Its Eu has a moment of about 6 μB, which marks it as trivalent, or nearly so. The real trivalent ion has no moment in its ground state, since its orbital moment, which is left out here, cancels its spin. r²SCAN also puts its one empty majority-spin 4f level at or just above the Fermi level, which closes any real gap or makes it far too narrow.", "The magnetic order is undecided, since the lowest states are too close to rank with confidence."]}, "run_times": {"this_property": ["The learned potential PET-OMat, relaxations of a supercell with a vacancy (79 atoms, 3 defect positions): 2.4 min on 16 vCPUs (AMD EPYC).", "r²SCAN relaxation in a fixed cell, 8 runs (16 k-points, spin-polarised): from 9.4 min (79 atoms, 8 steps) to 81 min (79 atoms, 31 steps) on 16 vCPUs, summing to 4.5 h.", "r²SCAN single point, 5 runs (spin-polarised): from 15 s (20 atoms, 64 k-points) to 8.4 min (79 atoms, 16 k-points) on 16 vCPUs, summing to 22 min.", "r²SCAN single point, 4 runs (5×5×5 k-mesh, spin-polarised): from 7.9 min (79 atoms) to 57 min (80 atoms) on 32 vCPUs, summing to 90 min.", "Together these used 126 vCPU-hours.", "Its runs, timed or not, include those on the perfect crystal, but not any shared ones behind its element's energy."]}}